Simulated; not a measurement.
{"formula": "NbFe4Ru", "space_group": "F-43m", "property": "surface energy and work function", "of": {"face": "(1 1 0)", "terminations": ["2 Fe, with NbFe2Ru at 1.20 Å beneath it as cut", "NbFe2Ru, with 2 Fe at 1.20 Å beneath it as cut"]}, "method": {"name": "r²SCAN on a slab", "program": "dft", "known_error": "In our r²SCAN tests on four faces of Fe and Ni, work functions were 0.25 to 1.0 eV too low, and Fe's mean surface energy matched measurement; other magnets' are untested."}, "notes": ["The slab was started in the crystal's magnetic order, and no other was tried at the face.", "The surface stress is rough: in our test on one face of a metal, it went from 0.8 to 1.9 N/m with the mesh and the thickness.", "The moments are sizes, for each element's outermost atoms, however deep those lie. Each is within a sphere whose radius is about 0.4 of its atom's shortest bond, so a change in that bond at the face changes the value by that alone.", "The cut breaks 21.3 Fe–Ru (2.82 Å), 21.3 Nb–Fe (2.82 Å), 18.3 Fe–Fe (2.40 to 2.41 Å) and 6.1 Nb–Ru (2.95 Å) bonds per nm², for the two new faces together.", "The slab's two sides differ, so its energy and stress are their means, and any pair of numbers is in the order of the terminations.", "The slab is bare and stoichiometric. A learned potential (PET-OMat) chose its cut and starting positions, from which r²SCAN relaxed it, with its middle held. A reconstruction may have been missed, and no other thickness was tried.", "The remaining notes are on the crystal's structure and ground state.", "r²SCAN puts the magnetic metals Cr, Fe and Co too low in energy beside many of their compounds, so one that has been made can seem unstable, most of all where that element is among its competing phases.", "r²SCAN can give a metal moments that are too large, or that the real one lacks, and can choose the wrong order."], "caution": "The crystal's structure or ground state is in some doubt; see the notes after the results.", "structure": {"cell": {"a": 6.812}, "sites": [["Nb", "4a", 0, 0, 0], ["Fe", "16e", 0.6248, 0.6248, 0.6248], ["Ru", "4c", 0.25, 0.25, 0.25]], "relaxed_in": "r²SCAN", "starting_structure": "a calculated one from the Alexandria database", "slab": {"atoms": 30, "thickness_A": 12.0, "surface_cell": {"a": 4.82, "b": 6.81, "gamma": 90.0}}}, "values": {"mean_surface_energy_J_per_m2": 2.54, "work_function_eV": [3.95, 4.04], "mean_tensile_surface_stress_averaged_over_directions_N_per_m": 2.4, "outer_atoms_move_out_from_slab_middle_A": [{"Fe": -0.04}, {"Nb": -0.27, "Ru": -0.37, "Fe": 0.1}], "moment_within_spheres_of_topmost_atoms_μB": [{"Fe": 3.12, "Nb": 0.72, "Ru": 0.98}, {"Fe": 3.0, "Nb": 0.88, "Ru": 1.1}], "their_moment_within_spheres_in_the_crystal_μB": [{"Fe": 2.73, "Nb": 0.56, "Ru": 1.41}, {"Fe": 2.73, "Nb": 0.56, "Ru": 1.41}]}, "ground_state": {"method": "r²SCAN", "program": "dft", "energy_above_hull_meV_per_atom": 70, "magnetic_order": "ferrimagnetic"}, "notes_on_the_results": {"notes": ["Another cut of this face gives 2.58 J/m², as the mean of its two sides.", "Another cut of this face gives 2.58 J/m².", "The remaining notes are on the crystal's structure and ground state.", "The ground state leaves out spin–orbit coupling, which is strong on Ru, and can change or remove the moments, and with them the order and any gap."]}, "run_times": {"this_property": ["The learned potential PET-OMat, first guess at the structure, which DFT may not use (6 atoms): 10 s on 4 vCPUs (Intel Xeon).", "The learned potential PET-OMat, screening and relaxations of candidate slabs, 3 runs (at most 96 atoms): from 31 s (1 face) to 2.4 min (7 faces) on 16 vCPUs, summing to 3.6 min.", "r²SCAN relaxation in a fixed cell, 8 runs (spin-polarised, cell with vacuum): from 35 s (18 atoms, 64 k-points, 4 steps) to 6.9 min (60 atoms, 24 k-points, 5 steps) on 16 vCPUs (Intel Xeon), summing to 27 min.", "r²SCAN single point, 12 runs (spin-polarised): from 73 s (18 atoms, 144 k-points, cell with vacuum) to 13 min (60 atoms, 49 k-points, cell with vacuum) on 16 vCPUs, summing to 50 min.", "r²SCAN single point, 2 runs (6 atoms, spin-polarised): 3.8 min (2,448 k-points) and 4.4 min (2,880 k-points) on 4 vCPUs (Intel Xeon).", "Together these used 22 vCPU-hours.", "These runs were for 8 cuts of its faces together."]}}